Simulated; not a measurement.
{"property": "XPS core-level shifts at a defect", "host": "germanium", "formula": "Ge", "space_group": "Fd-3m", "defect": "As on a site of Ge next to Sn on a site of Ge", "symbol": "As_Ge–Sn_Ge(+1)", "charge": 1, "series": ["Core-level shifts of Sn in germanium", "Core-level shifts of As in germanium", "Core-level shifts of the host's atoms around a guest on a site of Ge next to Sn on a site of Ge in germanium"], "method": "Every value is calculated by DFT, and not measured, in the plane-wave PAW program VASP 6.6.1. The cell has 216 sites, on the measured lattice (at 298 K, doi:10.1107/S0021889875010965), with one mean-value k-point, a cutoff of 410 eV, a finer grid for the density than usual and the PAW files As_GW, Ge_GW and Sn_d. The Ge that gets a hole has Ge_d_GW instead, whose d shell is in the valence, both with the hole and without, but not in the relaxation or the table of atoms. The start is the lowest state of this charge in an earlier search of many sites, shapes and spins, in r²SCAN and HSE06. Its relaxation is in the meta-GGA r²SCAN, as a closed shell. That state's bonds, charges and core levels are used to choose at most three atoms, within 5.5 Å of the defect. On that structure, r²SCAN, the screened hybrid HSE06 and the GGA PBEsol give each one's binding energy as the difference of two total energies (ΔSCF), without and with a whole core hole. Its electron leaves the cell, the valence electrons relax, and the atoms and the other core electrons are held. The hole has no spin, and there is no spin–orbit coupling. Such an energy holds a constant of the PAW file, so only its shift is given, from a reference in the same supercell. Our own code aligns each cell with the perfect one by its far atoms' core levels, and takes out the potential of a charged defect's images, as Kumagai and Oba's point charges (Phys. Rev. B 89, 195205) in the crystal's calculated static permittivity. Bader charges are from critic2, with the smooth valence density summed in the whole density's basins, so they can differ from all-electron ones. The warm-ups start from neutral atoms' density, which in a charged cell draws a harmless warning from VASP's mixer (BRMIX).", "definitions": "A positive shift is to a higher binding energy. It's that between two peaks of one sample, with one Fermi level, in the limit of few defects. A defect that moves the Fermi level also moves all the peaks together, which isn't counted. A charged defect's own potential is counted, with no screening by free carriers or by a nearby defect of the other sign. The initial-state part is from the Kohn–Sham core level in the ground state, and the screening part is the rest, which is negative where the electrons screen the hole better than at the reference. The final state is the one that an SCF with a closed shell reached, and there are no satellites, widths or intensities. Few atoms lie beside a dilute defect, so a shift doesn't show that its peak could be seen. A small v is a vacancy.", "lab_check": "This method missed its lab check, whose mark was a mean miss of 25%. On 36 shifts of a host's atom with one or two known bonds changed, r²SCAN's mean miss was 0.63 eV, or 56% of the measured shifts' mean size (59% in HSE06 and 52% in PBEsol). Of the 34 that were measured at 0.3 eV or more, it gave 33 the right sign and 1 almost no shift, but it gave the smaller shift of Si–H in silicon the wrong sign. All are lines of O, C, Si, Ge or As, so no metal's line was checked, and none was measured at a lone defect in a bulk crystal. They are of the same bond at a surface, at an interface or in a film, where its strain, screening and charge differ. Our shift was too large in 13 of the 14 where our defect was charged (mostly O–H), and too small in 15 of the 22 where it was neutral. On 6 shifts between two forms of a guest, mostly in heavily doped or implanted samples, r²SCAN's mean miss was 2.55 eV (89%), with every sign right. Most of that miss is from two shifts in SiO₂ between forms of opposite charge, which it made about 2.5 times too large.", "known_error": "In our tests in r²SCAN, a cell about twice as large moved 35 shifts at 16 charged defects by a mean 0.02 eV (1.5% of their mean size) and at most 0.08, and 12 shifts at 6 neutral ones by a mean 0.04 eV (6%) and at most 0.15, at a deep defect in silicon. A cutoff of 600 eV with harder PAW files for the light elements moved 20 shifts by a mean 0.01 eV (0.7%). Like atoms' core levels in the perfect cells differ by up to 0.04 eV, and mostly by under 0.01, so a shift of under 0.1 eV means little. Searching 61 defects again, with three times the random moves, found a lower state at 7 of their 183 stable charges (4%).", "notes": ["With one k-point, atoms that should be alike beside a deep defect in silicon can differ in their places and shifts, and the most shifted of them is the one given. This host's narrow gap probably gives it the same error.", "This PAW file for As freezes the shallow 3d shell that holds the hole, which can put its shifts off, above all beside O or F. "], "lines": [{"line": "Sn 3d", "atom": "Sn1", "which": "the defect's own Sn", "neighbours_in_r²SCAN": "3 Ge at 2.58 to 2.59 Å and 1 As at 2.63 Å", "Bader_charge_in_r²SCAN_e": 0.43, "against": "the line of Sn_Ge(0) in the same crystal", "shift_eV": {"r²SCAN": 0.53, "HSE06": 0.55, "PBEsol": 0.48}, "agreement_between_methods": "The three methods agree on the sign. They span 0.07 eV, or 13% of their mean size.", "parts_in_r²SCAN_eV": {"initial_state": 0.52, "screening": 0.01}, "alignment_and_images_included_in_r²SCAN_eV": 0.15, "reference_sites_in_r²SCAN": [{"neighbours": "4 Ge at 2.58 Å", "Bader_charge_e": 0.32}]}, {"line": "As 3d", "atom": "As2", "which": "the defect's own As", "neighbours_in_r²SCAN": "3 Ge at 2.48 Å and 1 Sn at 2.63 Å", "Bader_charge_in_r²SCAN_e": -0.49, "against": "the line of As_Ge(+1) in the same crystal", "shift_eV": {"r²SCAN": -0.11, "HSE06": -0.11}, "no_value": {"PBEsol": "With the core hole, holes spilt into the valence band."}, "agreement_between_methods": "The two methods agree on the sign. They span 0.00 eV, or 0% of their mean size.", "parts_in_r²SCAN_eV": {"initial_state": -0.13, "screening": 0.02}, "alignment_and_images_included_in_r²SCAN_eV": 0.03, "reference_sites_in_r²SCAN": [{"neighbours": "4 Ge at 2.49 to 2.50 Å", "Bader_charge_e": -0.42}]}, {"line": "Ge 2p", "atom": "Ge4", "which": "the Ge whose bonds the defect changes most, or one of several such, which is on or near a site of its own, 2.5 Å from the nearest part of the defect", "neighbours_in_r²SCAN": "3 Ge at 2.45 to 2.46 Å and 1 As at 2.48 Å", "Bader_charge_in_r²SCAN_e": 0.12, "against": "the line of Ge in the perfect crystal", "shift_eV": {"r²SCAN": 0.54, "HSE06": 0.56, "PBEsol": 0.49}, "agreement_between_methods": "The three methods agree on the sign. They span 0.07 eV, or 13% of their mean size.", "parts_in_r²SCAN_eV": {"initial_state": 0.53, "screening": 0.01}, "alignment_and_images_included_in_r²SCAN_eV": 0.18, "reference_sites_in_r²SCAN": [{"neighbours": "4 Ge at 2.45 Å", "Bader_charge_e": 0.0}]}], "structure_in_r²SCAN": {"shape": "One Sn lies on a 4-fold site of Ge, with 3 Ge at 2.58 to 2.59 Å and 1 As at 2.63 Å. One As lies on a 4-fold site of Ge, with 3 Ge at 2.48 Å and 1 Sn at 2.63 Å. Those two atoms are 2.63 Å apart.", "largest_force_eV_per_Å": 0.02, "triplet_above_the_closed_shell_at_this_structure_and_k_point_eV": 0.68, "nearest_and_most_shifted_atoms": {"columns": "atom, x, y and z (Å from the defect's middle), Bader charge (e), and initial-state shift (eV; As 3d, Ge 2p and Sn 3d) from its own site in the perfect crystal, or for one of the defect's own atoms from its reference. The initial-state shifts of Ge are rough here, with the d shell frozen, which has moved them by up to 0.6 eV, or more than their size", "rows": ["Sn1 0.759 0.759 0.757 +0.43 +0.52", "As2 -0.759 -0.759 -0.756 -0.49 -0.13", "Ge3 -2.147 0.751 -2.150 +0.12 +0.59", "Ge4 0.751 -2.148 -2.150 +0.12 +0.59", "Ge5 -2.151 -2.151 0.753 +0.11 +0.57", "Ge6 2.223 -0.785 2.223 -0.09 +0.11", "Ge7 -0.785 2.223 2.223 -0.09 +0.11", "Ge8 2.226 2.226 -0.788 -0.09 +0.11", "Ge9 -3.538 -3.539 -0.706 +0.00 +0.22", "Ge10 -3.537 -0.707 -3.538 +0.00 +0.22", "Ge11 -0.707 -3.538 -3.538 +0.00 +0.22", "Ge12 3.580 3.580 0.729 +0.01 +0.17", "Ge13 3.579 0.728 3.581 +0.01 +0.16", "Ge14 0.728 3.580 3.581 +0.01 +0.16", "Ge15 -3.521 2.147 -0.665 +0.00 +0.26", "Ge16 -3.523 -0.665 2.148 +0.00 +0.26", "Ge17 -0.665 -3.523 2.148 +0.00 +0.26", "Ge18 2.149 -0.662 -3.524 +0.00 +0.26", "Ge19 -0.662 2.149 -3.524 +0.00 +0.26"]}, "references": {"As_Ge(+1)": "One As lies on a 4-fold site of Ge, with 4 Ge at 2.49 to 2.50 Å.", "Sn_Ge(0)": "One Sn lies on a 4-fold site of Ge, with 4 Ge at 2.58 Å."}, "primitive_cell_Å": ["0.0000 2.8289 -2.8289", "-2.8285 -2.8288 0.0000", "0.0000 2.8289 2.8289"], "supercell_matrix": [[3, 6, 3], [3, 0, 3], [3, 0, -3]], "nearest_image_Å": 17}, "run_times": ["r²SCAN relaxation in VASP, with core levels and a triplet's single point, 3 runs (216 atoms): 894 to 1,371 s each on 16 vCPUs (AMD EPYC).", "r²SCAN relaxation of the perfect cell in VASP, with core levels (216 atoms): 403 s on 16 vCPUs (AMD EPYC).", "r²SCAN single point in VASP, and its Bader charges in critic2, 4 runs (216 atoms): 732 to 897 s each on 16 vCPUs (AMD EPYC, Intel Xeon).", "r²SCAN single points without a core hole and with each, in VASP, from a semilocal warm-up, 5 runs (216 atoms): 938 to 1,318 s each on 16 vCPUs (AMD EPYC, Intel Xeon).", "HSE06 single point without a core hole, in VASP, from a semilocal warm-up, 6 runs (216 atoms): 1,335 to 2,139 s each on 16 vCPUs (AMD EPYC, Intel Xeon).", "HSE06 single point with a core hole, in VASP, from a semilocal warm-up, 6 runs (216 atoms): 1,538 to 2,884 s each on 16 vCPUs (AMD EPYC, Intel Xeon).", "PBEsol single points without a core hole and with each, in VASP, from a semilocal warm-up, 5 runs (216 atoms): 379 to 583 s each on 16 vCPUs (AMD EPYC, Intel Xeon).", "PBEsol single point without a core hole, in VASP, from a semilocal warm-up (216 atoms): 180 s on 16 vCPUs (AMD EPYC)."]}